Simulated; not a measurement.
{"formula": "CoMoSeO6", "space_group": "P2_12_12", "property": "refractive index and optical absorption", "method": {"name": "r²SCAN+U+rVV10 by independent particles, moved to HSE06's gap, without excitons, local fields, phonons or spin–orbit coupling", "program": "dft", "known_error": "We have no test on magnets, and in our tests on 54 other crystals with direct gaps over 1.2 eV, it missed the refractive index measured below the gap by 3% on average."}, "notes": ["In a magnet one shift for all transitions is crude, and those within an ion's own shell, which colour many such crystals, are missing. Local fields would lower the index and the absorption most for light polarised perpendicular to its layers. In our tests on four layered semiconductors, that index less the one within the layers was 0.2 to 0.6 too high, so a large birefringence may be half the real one, and a small one many times too small or of the wrong sign.", "The onsets share the error of HSE06's gap. In our tests on 44 magnetic insulators of 3d metals, HSE06 missed the measured gap, mostly an edge of absorption, by 0.7 eV on average, and was usually too wide.", "Coordinates of k are in the reciprocal axes of the conventional cell.", "The remaining notes are on the crystal's structure and ground state.", "In our tests on oxides, the gap in r²SCAN with a U missed measured ones by 0.5 eV on average, and was about as often too wide as too narrow.", "r²SCAN+U+rVV10 can choose the wrong magnetic order, or give one to a crystal that really has none."], "values": {"refractive_index_at_long_wavelengths": 2.21, "electronic_permittivity": 4.87, "refractive_index_at_589_nm": 2.28, "refractive_index_at_589_nm_by_polarisation": {"along a": 2.31, "along b": 2.39, "along c": 2.14}, "birefringence_at_long_wavelengths": 0.221, "birefringence_at_589_nm": 0.253, "abbe_number": 21, "onset_of_direct_absorption_at_1_per_μm_eV": 4.07, "onset_above_band_gap_eV": 0.28, "onset_of_direct_absorption_at_10_per_μm_eV": 4.32, "direct_absorption_at_589_nm_per_μm": 0, "efficiency_of_an_ideal_solar_cell_0.5_μm_thick_by_direct_absorption_percent": 0.0}, "structure": {"cell": {"a": 4.942, "b": 5.094, "c": 8.712}, "sites": [["Co", "2a", 0, 0, 0.0267], ["Mo", "2b", 0, 0.5, 0.6807], ["Se", "2b", 0, 0.5, 0.2333], ["O", "4c", 0.1692, 0.2853, 0.5661], ["O", "4c", 0.2075, 0.6721, 0.1095], ["O", "4c", 0.2469, 0.1921, 0.2047]], "relaxed_in": "r²SCAN+U+rVV10 (U = 2.3 eV on Co and 2.7 eV on Mo)", "starting_structure": "a calculated one from the Open Quantum Materials Database"}, "ground_state": {"method": "r²SCAN+U+rVV10", "program": "dft", "energy_above_hull_meV_per_atom": 45, "magnetic_order": "antiferromagnetic"}, "notes_on_the_results": {"notes": ["Every transition is moved up by 0.75 eV, which makes the least direct gap 4.03 eV, as in HSE06. The band gap in HSE06 is 3.79 eV, and without phonons nothing is absorbed between the two.", "The transition across r²SCAN+U+rVV10's least direct gap, at a point near k = (0.4, 0.04, 0.04), is weak: its Kane energy 2|p|²/m is 0.03 eV, as a mean over polarisations (0.00 along a, 0.07 along b and 0.02 along c). No transition at that point up to 3.0 eV higher has a mean Kane energy of 1 eV.", "The polarisations' onsets lie close together: their spread, from where one reaches 1 per μm to where all do, is 0.08 eV.", "Up to 11 eV, the mean ε₂, smoothed by 0.1 eV, has peaks of 4.9 at 5.3 eV and 5.9 at 8.7 eV."]}, "run_times": {"this_property": ["HSE06 single point with band energies (18 atoms, 32 k-points, bands at 2 k-points, spin-polarised): 62 s on 16 vCPUs (AMD EPYC).", "r²SCAN+U+rVV10 single point with independent-particle optics (18 atoms, 180 k-points, 90-point k-mesh for the optics, 153 bands, k·p interpolation between the k-points, spin-polarised): 82 s on 16 vCPUs (AMD EPYC).", "r²SCAN+U+rVV10 single point with independent-particle optics (18 atoms, 180 k-points, 1 k-point for the optics, 48 empty bands, spin-polarised): 98 s on 16 vCPUs (AMD EPYC).", "Together these used 65 vCPU-minutes."]}}